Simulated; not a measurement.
{"formula": "CsKCo2Br6", "space_group": "C2/c", "property": "altermagnetism and spin splitting", "method": {"name": "r²SCAN+U+rVV10 (U = 2.3 eV on Co)", "program": "dft", "known_error": "Its classing of a given order agreed with a second analysis for all 137 antiferromagnets in our tests, and r²SCAN overstated the largest splitting by 40% in the one metal that we set against photoemission (Yang et al., arXiv:2405.12575)."}, "notes": ["These values belong to the calculated collinear order, which may well not be the real one, and another order would have others.", "In the calculated order, spins are opposed in all of the Co–Co pairs at 4.38 Å and in none at 5.69 Å. The real crystal's pattern can be another.", "The remaining notes are on the crystal's structure and ground state.", "In our tests on five chlorides and bromides, the gap in r²SCAN with a U was up to 1.5 eV too narrow.", "r²SCAN+U+rVV10 can choose the wrong magnetic order, or give one to a crystal that really has none."], "values": {"is_altermagnet": true, "largest_spin_moment_within_a_sphere_μB": 2.59, "wave_type": "d", "mean_splitting_in_the_top_1_eV_of_filled_states_eV": 0.018, "mean_splitting_in_the_bottom_1_eV_of_empty_states_eV": 0.007, "largest_splitting_in_those_filled_states_eV": 0.118, "is_clearly_below_other_sorts_of_order": false, "best_other_order_less_best_altermagnet_meV_per_magnetic_atom": null}, "structure": {"cell": {"a": 14.476, "b": 13.255, "c": 7.557, "beta": 105.54}, "sites": [["Cs", "4e", 0, 0.1897, 0.25], ["K", "4e", 0, 0.6155, 0.25], ["Co", "8f", 0.2145, 0.0839, 0.7524], ["Br", "8f", 0.1157, 0.4244, 0.168], ["Br", "8f", 0.1378, 0.0316, -0.004], ["Br", "8f", 0.1696, 0.2545, 0.6797]], "relaxed_in": "r²SCAN+U+rVV10 (U = 2.3 eV on Co)", "starting_structure": "a calculated one from the Alexandria database"}, "ground_state": {"method": "r²SCAN+U+rVV10", "program": "dft", "energy_above_hull_meV_per_atom": 57, "magnetic_order": "antiferromagnetic"}, "notes_on_the_results": {"notes": ["It is an altermagnet, of d-wave type. No translation or inversion takes one spin's atoms to the other's, but a twofold rotation does. So the two spins' bands are split, with a sign that changes across two surfaces through Γ. Of the orders that were searched, the best that isn't an altermagnet came out no higher than it. That compares the best order of each sort on the structure and k-points of the search's rougher runs, and so leaves out what each gains by relaxing. An order that alternates from cell to cell is no altermagnet. For each of the 5 distinct ways to double the cell, the one that is most like this order was also run, with no atom moved from this order's own relaxed structure. The lowest of those, which alternates across the (110) planes, lies within 0.5 meV per Co of it, which is too close to rank.", "The splittings leave out spin–orbit coupling, and are between each band and the same band of the other spin at its k-point. A mean splitting is over a mesh of 251 k-points that is skewed to keep off the planes where symmetry allows no splitting. The largest splitting found in the top 1 eV of the filled states is 0.12 eV, between −0.12 and 0.00 eV from the valence top, at the zone-boundary point k = (0.5, 0.5, 0). Bands are paired in order of energy, which understates a splitting where they cross. Here k is in the reciprocal axes of the conventional cell."]}, "run_times": {"this_property": ["r²SCAN+U+rVV10 single point with band energies (20 atoms, 60 k-points, bands at 125 k-points, spin-polarised): 92 s on 16 vCPUs (Intel Xeon).", "r²SCAN+U+rVV10 single point, 6 runs (spin-polarised): from 25 s to 62 s (both of those: 40 atoms, 16 k-points) on 16 vCPUs, summing to 4.2 min.", "Together these used 91 vCPU-minutes."]}}